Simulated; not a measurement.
{"formula": "KSrCu2Cl6", "space_group": "P-1", "property": "band gap", "method": {"name": "HSE06, without phonons or spin–orbit coupling", "program": "dft", "known_error": "In our tests HSE06 and r²SCAN disagreed on which magnets are half-metals, as on Co₂MnSi and Co₂FeSi, and we have no test of one spin's gap against measurement."}, "notes": ["HSE06 exaggerates a metal's splitting of the spins, and can make a half-metal of one that really has no such gap, or no moments.", "The calculation keeps the crystal's symmetry, so it could miss a gap that needs orbitals or charges to order, or atoms to pair.", "The remaining notes are on the crystal's structure and ground state.", "r²SCAN binds monovalent Cu in halides too weakly against divalent Cu and the metal, by 0.3 to 0.5 eV for each Cu atom in our tests against measurement. So it makes the real CuCl, CuBr and CuI unstable, and halides with less Cu too stable.", "Without a U, r²SCAN+rVV10 can turn an insulating oxide or halide with moments into a metal.", "r²SCAN+rVV10 can give a metal moments that are too large, or that the real one lacks, and can choose the wrong order."], "caution": "The crystal's structure or ground state is in some doubt; see the notes after the results.", "structure": {"cell": {"a": 6.738, "b": 7.114, "c": 7.775, "alpha": 91.81, "beta": 114.79, "gamma": 117.04}, "sites": [["K", "1a", 0, 0, 0], ["Sr", "1g", 0, 0.5, 0.5], ["Cu", "2i", 0.4985, 0.7636, 0.2701], ["Cl", "2i", 0.1892, 0.259, 0.7407], ["Cl", "2i", 0.2038, 0.4467, 0.2559], ["Cl", "2i", 0.4639, 0.9156, 0.7348]], "relaxed_in": "r²SCAN+rVV10", "starting_structure": "a calculated one from the Alexandria database"}, "values": {"band_gap_eV": 0.0, "gap_of_one_spin_eV": 5.65, "sizes_of_the_largest_moments_within_atomic_spheres_μB": {"Cu": 0.37}}, "ground_state": {"method": "r²SCAN+rVV10", "program": "dft", "energy_above_hull_meV_per_atom": 104, "band_gap_eV": 0.0, "magnetic_order": "ferromagnetic", "kind_of_order_is_decided_in_this_method": false}, "notes_on_the_results": {"notes": ["It is a half-metal in HSE06: the majority spin has a gap of 5.65 eV, with the Fermi level about 1.8 eV above the gap's lower edge.", "In r²SCAN+rVV10 it is a half-metal too.", "The remaining notes are on the crystal's structure and ground state.", "The crystal's relaxation began in space group R-3 with 10 atoms in the primitive cell, and didn't keep that symmetry.", "The magnetic order is undecided, since the lowest states are too close to rank with confidence."]}, "run_times": {"this_property": ["HSE06 single point with band energies, 2 runs (10 atoms, 60 k-points, bands at 11 k-points, spin-polarised): 52 to 71 s each on 32 vCPUs (Intel Xeon).", "PBEsol+U single point, 2 runs (10 atoms, 12 k-points, spin-polarised): 9 s each on 4 vCPUs (Intel Xeon).", "PBEsol+U search for the lowest filling of the orbitals (10 atoms, 12 k-points, spin-polarised, light settings): 55 s on 4 vCPUs (Intel Xeon).", "Together these used 70 vCPU-minutes."]}}